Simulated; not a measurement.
{"material": "amorphous SiO₂/largely crystalline HfO₂ with an oxide layer of 50% V and 50% Y, at 3.6×10¹⁴ cations/cm²", "family": "thinner and thicker dipole layers between amorphous silica and largely crystalline hafnia", "design": {"dopant": "V", "codopant": "Y", "share": 50, "cations": 4}, "added_cations_1e14_per_cm2": {"V": 1.81, "Y": 1.81}, "method": "Learned potentials made this structure. NEP89 quenched the two films, and PET-MAD relaxed them, and then, with every mass set to 25 u, melted the middle of the stack at 5000 K, held it at 3200 K for 4.5 ps, cooled it to 1400 K in 9 ps and then to 100 K, and relaxed it. r²SCAN at 500 eV (PAW, Γ point, dipole correction) then relaxed it for up to 12 steps, towards 0.12 eV/Å. Atoms tagged 0 stayed where the potentials put them, and those tagged 2 moved as one body. The undoped stacks' and crystalline oxides' values were calculated beforehand in the DFT code, with the same PAW files. A threshold shift is the vacuum step of a blank, which is the same stack with a layer of HfO₂, less this stack's. The blank's layer has as many cations as this one. What HSE06 adds to the blank is taken from a blank with eight. No cell was tested for whether bonds still join the silica to the hafnia.", "check_against_measurements": "At this dose the method failed its check. With La, Al and Y, mean shifts from the blank were 0.165 V off, where predicting no shift gives 0.166, though the three came out in the measured order. From the stack with no layer, which wasn't the check's zero, they were 0.05 V off. The measured values were interpolated or scaled from other doses, and the other elements and quantities are unchecked at this one. No measured shift was compared for V. Measured with Y alone, in other stacks: −0.14 V for 0.1 nm of its oxide, and −0.22 V for 0.7 nm (Zheng et al., IEEE Transactions on Electron Devices, 2022).", "limits": "There is no silicon channel, gate metal or fixed charge, and the layer was put at the interface by hand. The potentials have no explicit long-range electrostatics. PET-MAD's energies favour large dipoles more than r²SCAN's do, so it probably exaggerates differences between layers. The slab's free faces can set its gap. The melt's height is fixed by an assumed volume for each oxide, which the added thickness mostly repeats.", "note": "This is one small glass. Its step scatters from glass to glass by 0.6 to 1.2 V, depending on the layer, so only the mean of many is a prediction. A state's shares are as the DFT code divides it among the atoms, and another division would give other shares.", "zero_of_the_shifts": "The blank only adds HfO₂ to HfO₂, which should shift nothing, yet its vacuum step lies 0.21 ± 0.05 V from that of the stack with no layer, for an unknown cause. So the zero of these shifts is unsure by about that much, and those from the blank were mostly more negative than the measured ones. This layer's mean shift is negative from the blank and positive from the stack with no layer, so the calculation doesn't show which way it moves a threshold.", "threshold_shift_of_all_cells_V": {"mean": -0.202, "standard_error": 0.075, "cells": 128, "mean_from_the_stack_with_no_layer": 0.011}, "r2SCAN": {"vacuum_step_hafnia_less_silica_eV": -2.397, "slab_gap_eV": 0.246, "highest_filled_state_shares": {"O": 0.94, "Si": 0.06, "Hf": 0.0, "V": 0.0, "Y": 0.0}, "lowest_empty_state_shares": {"O": 0.28, "Si": 0.01, "Hf": 0.02, "V": 0.67, "Y": 0.01}, "threshold_shift_V": 1.41, "largest_force_left_eV_per_angstrom": 0.116, "dopants": {"V": {"effective_coordination_number": 3.92, "oxygen_bond_angstrom": 1.7, "share_of_its_oxygens_on_Si": 0.5, "share_of_its_oxygens_on_Hf": 0.25}, "Y": {"effective_coordination_number": 5.7, "oxygen_bond_angstrom": 2.267, "share_of_its_oxygens_on_Si": 0.08, "share_of_its_oxygens_on_Hf": 0.83}}, "Si_O_Si_bridges": 41, "oxygens_on_one_Si": 14, "O_O_bonds": 0}, "structure_from_the_learned_potentials": {"cell_angstrom": [10.5, 10.5, 28.0], "elements": "O O O O O O Si O O O O Si O Si O O O O O O Si Si O O O Si O O Si Si O O Si O O O Si Si O O O Si O Si O Si O O O O O Si Si Si O O Si Si O Si O Si O Si O O O Si O O O Si O O O Hf O O O Hf Hf Hf O O O Hf Hf O O O O O O O O O O O Hf O O Hf O Hf O Hf O O Hf Hf O O Hf O O Hf Hf Hf O O O O O Hf Hf Hf O O O O O O Hf O O O Hf Hf O O Hf Hf O O V O O O Y O O O O V Y O", "tags": "100011010110110101000100011010111101001101001011100110001101101100100010121122221211212212122221111112212112212121122112222121111212211211122212111111111111", "positions_angstrom": [[0.303, 7.661, 13.659], [0.661, 9.747, 8.197], [6.392, 0.08, 5.932], [7.056, 6.276, 7.822], [8.916, 1.29, 12.052], [6.545, 4.411, 9.651], [3.548, 4.322, 8.444], [2.736, 4.298, 17.058], [1.014, 5.761, 5.574], [1.956, 8.06, 9.29], [3.777, 9.328, 12.861], [2.032, 4.522, 5.873], [3.714, 6.939, 11.652], [6.485, 9.235, 9.938], [0.21, 8.219, 6.079], [8.615, 2.044, 9.492], [8.786, 9.761, 6.922], [9.692, 8.101, 9.733], [6.623, 9.384, 8.347], [3.448, 2.837, 9.091], [7.683, 5.137, 8.753], [4.636, 8.209, 12.016], [4.848, 4.446, 7.475], [6.923, 8.059, 5.997], [3.56, 4.6, 5.221], [0.564, 7.236, 9.398], [4.862, 4.424, 11.629], [0.083, 6.417, 7.986], [1.758, 9.743, 9.427], [8.781, 2.547, 7.947], [7.16, 7.841, 10.383], [2.496, 4.733, 12.277], [7.784, 0.348, 17.963], [4.124, 3.993, 19.151], [0.452, 0.403, 5.819], [1.622, 3.215, 14.221], [10.4, 6.648, 6.376], [6.131, 1.59, 6.5], [1.253, 10.152, 10.856], [0.702, 6.503, 10.926], [1.228, 3.154, 5.424], [1.645, 4.721, 13.638], [7.602, 1.926, 7.059], [0.953, 1.858, 6.385], [3.396, 5.331, 9.688], [5.069, 4.354, 5.868], [8.655, 5.738, 9.885], [5.054, 9.04, 10.67], [6.692, 2.452, 11.313], [2.431, 1.623, 6.995], [10.278, 2.245, 7.439], [1.165, 1.878, 14.941], [7.869, 1.458, 10.794], [3.51, 1.493, 8.187], [5.62, 2.829, 5.548], [5.017, 1.381, 7.653], [8.606, 7.216, 10.53], [6.371, 4.038, 11.214], [8.871, 6.285, 5.889], [3.59, 5.375, 11.292], [10.079, 1.621, 14.678], [7.275, 6.494, 6.23], [7.21, 4.797, 12.373], [10.496, 6.625, 12.415], [2.263, 4.556, 7.485], [8.531, 4.134, 7.815], [7.236, 0.007, 10.575], [10.399, 9.663, 6.752], [6.222, 5.468, 5.476], [3.064, 0.186, 8.996], [7.352, 1.571, 14.258], [7.186, 9.444, 6.811], [9.494, 4.169, 16.97], [4.124, 10.253, 22.766], [2.543, 10.011, 17.493], [9.418, 2.924, 18.561], [9.36, 2.607, 20.765], [7.62, 7.813, 22.721], [7.626, 10.256, 22.769], [5.871, 3.854, 22.349], [5.697, 2.991, 18.716], [7.623, 1.196, 21.244], [1.456, 1.86, 16.551], [7.435, 1.471, 19.127], [4.121, 2.56, 22.716], [9.536, 7.985, 18.593], [4.126, 6.441, 21.243], [9.373, 0.077, 20.955], [9.492, 6.8, 16.87], [4.12, 5.004, 22.774], [0.637, 9.228, 18.967], [2.366, 2.6, 20.764], [0.626, 5.0, 22.779], [9.368, 7.854, 20.763], [5.875, 0.078, 20.952], [7.431, 3.982, 18.359], [7.184, 4.418, 15.295], [7.836, 6.934, 15.038], [2.52, 8.222, 18.643], [8.056, 9.383, 18.572], [5.056, 2.406, 16.844], [5.876, 9.106, 22.341], [5.869, 2.604, 20.761], [7.844, 5.412, 16.854], [7.621, 5.005, 22.778], [2.453, 2.986, 18.655], [7.729, 6.719, 18.945], [0.616, 2.558, 22.719], [9.37, 3.855, 22.353], [5.8, 7.484, 18.643], [5.875, 5.325, 20.959], [4.078, 1.394, 19.016], [7.623, 6.444, 21.249], [4.055, 6.751, 19.186], [2.136, 5.656, 14.864], [2.377, 9.102, 22.342], [0.627, 6.438, 21.246], [9.448, 8.139, 15.007], [5.708, 6.246, 17.023], [2.382, 7.85, 20.757], [7.616, 2.562, 22.722], [4.13, 7.811, 22.714], [9.374, 5.328, 20.966], [0.634, 0.163, 17.532], [4.123, 1.192, 21.241], [3.749, 5.708, 16.168], [0.701, 6.736, 19.044], [2.539, 7.12, 16.992], [0.658, 1.492, 19.088], [0.631, 7.809, 22.713], [4.676, 9.063, 18.315], [2.374, 5.322, 20.956], [9.374, 9.107, 22.346], [1.9, 0.583, 14.271], [8.934, 7.032, 12.115], [0.624, 10.249, 22.772], [6.561, 5.96, 13.832], [4.513, 0.294, 17.298], [4.306, 10.388, 15.341], [2.371, 0.074, 20.953], [0.622, 1.19, 21.246], [2.372, 3.854, 22.349], [4.325, 1.64, 13.406], [5.876, 7.853, 20.757], [8.769, 0.921, 13.747], [0.153, 5.179, 13.161], [6.528, 0.202, 16.998], [5.784, 7.588, 12.98], [5.673, 2.88, 14.811], [9.148, 1.147, 17.43], [10.093, 9.215, 16.568], [4.846, 5.08, 14.568], [0.7, 3.958, 18.841], [3.578, 0.234, 13.855], [0.798, 5.464, 17.214], [8.699, 9.748, 14.07]]}, "structure_after_r2SCAN": {"cell_angstrom": [10.5, 10.5, 28.0], "elements": "O O O O O O Si O O O O Si O Si O O O O O O Si Si O O O Si O O Si Si O O Si O O O Si Si O O O Si O Si O Si O O O O O Si Si Si O O Si Si O Si O Si O Si O O O Si O O O Si O O O Hf O O O Hf Hf Hf O O O Hf Hf O O O O O O O O O O O Hf O O Hf O Hf O Hf O O Hf Hf O O Hf O O Hf Hf Hf O O O O O Hf Hf Hf O O O O O O Hf O O O Hf Hf O O Hf Hf O O V O O O Y O O O O V Y O", "tags": "100011010110110101000100011010111101001101001011100110001101101100100010121122221211212212122221111112212112212121122112222121111212211211122212111111111111", "positions_angstrom": [[0.513, 7.673, 13.475], [0.661, 9.747, 8.197], [6.392, 0.08, 5.932], [7.056, 6.276, 7.822], [9.065, 1.283, 11.973], [6.555, 4.34, 9.592], [3.548, 4.322, 8.444], [3.135, 4.348, 16.813], [1.014, 5.761, 5.574], [1.986, 8.067, 9.26], [3.826, 9.286, 12.785], [2.032, 4.522, 5.873], [3.868, 6.882, 11.663], [6.536, 9.224, 9.927], [0.21, 8.219, 6.079], [8.625, 2.041, 9.482], [8.786, 9.761, 6.922], [9.73, 8.092, 9.739], [6.623, 9.384, 8.347], [3.448, 2.837, 9.091], [7.683, 5.137, 8.753], [4.731, 8.199, 11.963], [4.848, 4.446, 7.475], [6.923, 8.059, 5.997], [3.56, 4.6, 5.221], [0.603, 7.249, 9.354], [4.911, 4.32, 11.58], [0.083, 6.417, 7.986], [1.755, 9.756, 9.456], [8.781, 2.547, 7.947], [7.211, 7.839, 10.399], [2.531, 4.733, 12.119], [8.142, 0.33, 17.698], [4.515, 4.006, 18.867], [0.452, 0.403, 5.819], [1.859, 3.238, 14.074], [10.4, 6.648, 6.376], [6.131, 1.59, 6.5], [1.276, 10.111, 10.885], [0.736, 6.43, 10.831], [1.228, 3.154, 5.424], [1.782, 4.745, 13.521], [7.602, 1.926, 7.059], [0.953, 1.858, 6.385], [3.499, 5.379, 9.642], [5.069, 4.354, 5.868], [8.645, 5.721, 9.893], [5.091, 9.032, 10.614], [6.765, 2.405, 11.352], [2.431, 1.623, 6.995], [10.278, 2.245, 7.439], [1.385, 1.926, 14.804], [7.935, 1.422, 10.784], [3.51, 1.493, 8.187], [5.62, 2.829, 5.548], [5.017, 1.381, 7.653], [8.65, 7.201, 10.517], [6.419, 3.975, 11.146], [8.871, 6.285, 5.889], [3.701, 5.349, 11.232], [10.298, 1.691, 14.566], [7.275, 6.494, 6.23], [7.296, 4.772, 12.241], [10.602, 6.59, 12.322], [2.263, 4.556, 7.485], [8.531, 4.134, 7.815], [7.294, -0.025, 10.601], [10.399, 9.663, 6.752], [6.222, 5.468, 5.476], [3.064, 0.186, 8.996], [7.575, 1.618, 14.188], [7.186, 9.444, 6.811], [9.853, 4.163, 16.66], [4.519, 10.278, 22.464], [2.926, 10.068, 17.204], [9.799, 2.931, 18.262], [9.756, 2.631, 20.463], [8.016, 7.838, 22.419], [8.021, 10.281, 22.467], [6.267, 3.879, 22.047], [6.075, 3.013, 18.41], [8.018, 1.22, 20.942], [1.75, 1.964, 16.396], [7.782, 1.472, 18.834], [4.517, 2.585, 22.414], [9.934, 7.998, 18.308], [4.522, 6.465, 20.941], [9.769, 0.101, 20.653], [9.863, 6.791, 16.594], [4.516, 5.028, 22.472], [1.042, 9.255, 18.727], [2.762, 2.625, 20.461], [1.022, 5.025, 22.476], [9.764, 7.879, 20.461], [6.271, 0.102, 20.649], [7.835, 3.996, 18.122], [7.449, 4.472, 15.058], [8.089, 7.016, 14.919], [2.945, 8.285, 18.358], [8.386, 9.369, 18.338], [5.429, 2.428, 16.531], [6.271, 9.13, 22.039], [6.264, 2.628, 20.458], [8.202, 5.417, 16.598], [8.017, 5.03, 22.476], [2.821, 3.006, 18.361], [8.118, 6.732, 18.65], [1.012, 2.583, 22.417], [9.766, 3.88, 22.051], [6.201, 7.551, 18.349], [6.27, 5.349, 20.657], [4.477, 1.422, 18.716], [8.018, 6.468, 20.946], [4.46, 6.795, 18.891], [2.351, 5.676, 14.71], [2.772, 9.127, 22.039], [1.022, 6.462, 20.944], [9.714, 8.168, 14.846], [6.044, 6.269, 16.774], [2.778, 7.874, 20.454], [8.011, 2.587, 22.419], [4.526, 7.836, 22.412], [9.77, 5.353, 20.664], [1.015, 0.162, 17.3], [4.518, 1.216, 20.939], [4.092, 5.787, 15.94], [1.065, 6.749, 18.756], [2.884, 7.203, 16.72], [1.035, 1.508, 18.829], [1.027, 7.833, 22.411], [5.03, 9.1, 18.031], [2.77, 5.347, 20.654], [9.769, 9.132, 22.044], [2.09, 0.578, 14.22], [9.001, 6.969, 12.112], [1.02, 10.274, 22.47], [6.849, 6.066, 13.654], [4.901, 0.336, 16.987], [4.621, 10.478, 15.047], [2.767, 0.099, 20.65], [1.018, 1.215, 20.944], [2.768, 3.879, 22.047], [4.432, 1.68, 13.127], [6.271, 7.878, 20.454], [8.98, 0.957, 13.665], [0.255, 5.176, 13.138], [6.9, 0.162, 16.719], [5.937, 7.677, 12.918], [5.889, 2.975, 14.451], [9.519, 1.117, 17.195], [10.419, 9.205, 16.407], [5.119, 5.173, 14.328], [1.066, 3.976, 18.547], [3.728, 0.279, 13.638], [1.161, 5.478, 16.908], [8.897, 9.792, 13.993]]}, "run_times": ["melt and quench of 2 cells with the learned potential PET-MAD, 64 runs (156 atoms): 1,928 to 7,287 s each on 4 vCPUs (AMD EPYC, Intel Xeon).", "r²SCAN relaxation, 128 runs (156 atoms): 80 to 894 s each on 16 vCPUs (AMD EPYC, Intel Xeon).", "HSE06 single point, 4 runs (156 atoms): 507 to 569 s each on 16 vCPUs (AMD EPYC)."]}